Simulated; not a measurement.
{"formula": "TiNbGa2", "space_group": "Amm2", "property": "electric field gradients and quadrupole couplings", "method": {"name": "r²SCAN", "program": "dft", "known_error": "In our tests on 74 crystals, 83 quadrupole couplings of various elements lay typically 10% from the measured ones, and within 25% four times in five, though small ones can be far off."}, "notes": ["The gradients are for atoms at rest. Vzz is the tensor's principal value of largest size. A coupling is the size of eQVzz/h, for the isotope's tabulated quadrupole moment Q (Stone, IAEA, INDC(NDS)-0833, 2021). A site's number counts its element's sites in the structure's order."], "caution": "Some of these results are doubtful; see the notes after them.", "structure": {"cell": {"a": 3.746, "b": 3.54, "c": 9.855}, "sites": [["Ti", "2a", 0, 0, 0], ["Nb", "2b", 0.5, 0, 0.3048], ["Ga", "2a", 0, 0, 0.7343], ["Ga", "2b", 0.5, 0, 0.5724]], "relaxed_in": "r²SCAN", "starting_structure": "a calculated one from the Alexandria database"}, "values": {"sites": {"Ti": {"Vzz_1e21_V_per_m2": 0.79, "asymmetry": 0.53, "isotope": "49Ti", "quadrupole_coupling_size_MHz": 4.7, "highest_NQR_line_MHz": 0.978}, "Nb": {"Vzz_1e21_V_per_m2": 2.34, "asymmetry": 0.21, "isotope": "93Nb", "quadrupole_coupling_size_MHz": 18.1, "highest_NQR_line_MHz": 3.0}, "Ga1": {"Vzz_1e21_V_per_m2": 1.21, "asymmetry": 0.45, "Vzz_axis": "along c (towards a neighbouring Ti)", "isotope": "69Ga", "quadrupole_coupling_size_MHz": 5.0, "highest_NQR_line_MHz": 2.59}, "Ga2": {"Vzz_1e21_V_per_m2": -2.36, "asymmetry": 0.21, "Vzz_axis": "along c (towards a neighbouring Nb)", "isotope": "69Ga", "quadrupole_coupling_size_MHz": 9.77, "highest_NQR_line_MHz": 4.92}}}, "ground_state": {"method": "r²SCAN", "program": "dft", "energy_above_hull_meV_per_atom": 37, "magnetic_order": "none"}, "notes_on_the_results": {"notes": ["By Löwdin's projections, Ga1's p orbital along the axis of Vzz holds 0.84 electrons, and the two across it 0.82 each on average; Ga2's p orbital along the axis of Vzz holds 0.88 electrons, and the two across it 0.83 each on average. These counts move charge from anions to cations, so they compare only between sites with like neighbours, and to about 0.03 electron. In our tests an imbalance of under 0.2 electron followed the gradient poorly.", "At Ti and Nb, a coarser mesh of k-points may change the gradient by up to a quarter, or by 0.04 × 10²¹ V/m² where it is small."]}, "run_times": {"this_property": ["r²SCAN single point with electric field gradients, 2 runs (4 atoms): 29 s (6,480 k-points) and 90 s (15,552 k-points) on 16 vCPUs (Intel Xeon).", "r²SCAN single point (4 atoms, 3,234 k-points): 63 s on 4 vCPUs (Intel Xeon).", "Together these used 36 vCPU-minutes."]}}